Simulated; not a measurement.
{"material": "amorphous Ta₀.₉Al₀.₁O₂.₄ on GaAs", "family": "amorphous insulators on silicon, germanium and other cubic channels", "design": {"channel": "GaAs", "host": "Ta", "guest": "Al", "share": 0.1, "nitrogen": 0}, "what": "one periodic stack of amorphous Ta₀.₉Al₀.₁O₂.₄ and GaAs(001), with two interfaces", "formula": "Al4Ga48Ta34As40O103", "method": "A stack is periodic, with two abrupt interfaces on GaAs(001), and has no native oxide, interlayer, hydrogen or fixed charge. Both of the channel's faces end in Ga. The insulator has just enough extra anions to take the electrons of the faces' cut bonds. The insulator was melted and quenched between the faces by the learned potential PET-MAD, with every mass set to 25 u, under restraints that keep the channel whole, its back bonds free of anions, the anions apart and the film unpolarised. Then r²SCAN relaxed it for up to about eight steps at one k-point, with the channel's inner planes held, and lined up the two sides by the potentials at their atoms. The insulator's edges are medians over 6 cells of the glass alone, which PET-MAD quenched and r²SCAN relaxed. They are from PBE0 with 1/ε∞ of exact exchange, in one snapshot of PET-MAD's zero-point and 300 K vibrations. The channel's edges are HSE06's at r²SCAN's lattice, with the valence edge raised as spin–orbit coupling raises r²SCAN's. The code is our DFT code, but for the channel's lattice and spin–orbit shift and the glass's ε∞, which are VASP's.", "check_against_measurements": {"summary": "This method failed its check, against internal photoemission from one group on 12 channels and photoemission from seven groups on silicon. Between channels, a change in the insulator's conduction edge over the channel's valence edge was 0.68 eV off (root mean square), where 0.5 was allowed and predicting no change gives 0.70. A change of insulator was 0.69 eV off for electrons, against 0.64, and 0.87 for holes, against 0.92. Without silica, both were about twice as far off as predicting no change. Against internal photoemission, the conduction edges of insulators other than silica lay 0.5 eV too low on silicon, on average, and 0.5 eV too high on germanium. Barriers for holes were 0.7 eV too high on average, and Al₂O₃'s and HfO₂'s on silicon 0.9 to 2.3 eV too high. Nine of the alloy channels weren't compared, SiGe among them. The channel's gap, which the barrier for electrons subtracts, is unchecked, as are the density, the permittivity and the bonds.", "properties": {}}, "caveats": ["The potential feels no long-range field, and it sets where the ions near the interface end up, and so the interface's dipole. Melting eight pairs again in r²SCAN moved their mean barriers by up to 0.7 eV, and the standard errors leave that out.", "A stack has a gap if r²SCAN gives it over 0.3 eV at its one k-point. The others are averaged in, and the mean is unsound if they are the majority.", "By our own rule, a cell is partly crystallised if its cations' strongest Bragg peak is over half a perfect crystal's. Glassy ones have 0.15 to 0.4 of it, and some lie between.", "The hybrid's gaps of these glasses can miss those of real films by about 2 eV either way. Silica's is 9.9 eV against a measured 8.9 (Afanas'ev and Stesmans, 2000)."], "this_stack": {"electron_barrier_ev": 1.377, "hole_barrier_ev": 3.141, "r2scan_gap_at_one_k_point_ev": 1.858}, "mean_of_all_stacks": {"electron_barrier_ev": 1.259, "hole_barrier_ev": 3.256, "percent_with_a_gap": 100.0}, "partly_crystallised": false, "strongest_bragg_peak_of_the_cations": 0.233, "mean_atom_of_the_channel_faces": {"bonds_to_insulator_anions": 2.0, "bonds_to_insulator_cations": 0.062, "bonds_along_the_face": 0.0, "share_with_under_four_bonds": 0.0}, "largest_force_left_ev_angstrom": 0.028, "quench_ps": 13.8, "structure_from_learned_potential": {"lattice_angstrom": [[11.336, 0.0, 0.0], [0.0, 11.336, 0.0], [0.0, 0.0, 33.268]], "sites_fractional": [["Ga", 0.9829, 0.9998, 0.4313], ["Ga", 0.267, 0.2682, 0.4302], ["Ga", 0.0355, 0.5368, 0.4283], ["Ga", 0.24, 0.7488, 0.4147], ["Ga", 0.5255, 0.0426, 0.4308], ["Ga", 0.74, 0.237, 0.4295], ["Ga", 0.4681, 0.4966, 0.422], ["Ga", 0.7818, 0.7778, 0.4251], ["As", 0.1286, 0.3804, 0.3866], ["As", 0.3809, 0.1353, 0.3858], ["As", 0.1206, 0.8939, 0.3833], ["As", 0.3751, 0.6314, 0.3768], ["As", 0.6275, 0.3838, 0.388], ["As", 0.8745, 0.1276, 0.3845], ["As", 0.6276, 0.8856, 0.3878], ["As", 0.8852, 0.6308, 0.3853], ["Ga", 0.0032, 0.2523, 0.3429], ["Ga", 0.256, 0.0093, 0.3418], ["Ga", 0.0035, 0.7563, 0.3409], ["Ga", 0.2471, 0.4967, 0.3395], ["Ga", 0.5048, 0.2576, 0.3423], ["Ga", 0.7525, 0.0012, 0.3417], ["Ga", 0.5112, 0.7595, 0.3408], ["Ga", 0.7529, 0.5038, 0.3431], ["As", 0.125, 0.125, 0.2982], ["As", 0.375, 0.375, 0.2982], ["As", 0.125, 0.625, 0.2982], ["As", 0.375, 0.875, 0.2982], ["As", 0.625, 0.125, 0.2982], ["As", 0.875, 0.375, 0.2982], ["As", 0.625, 0.625, 0.2982], ["As", 0.875, 0.875, 0.2982], ["Ga", 0.0, 0.0, 0.2556], ["Ga", 0.25, 0.25, 0.2556], ["Ga", 0.0, 0.5, 0.2556], ["Ga", 0.25, 0.75, 0.2556], ["Ga", 0.5, 0.0, 0.2556], ["Ga", 0.75, 0.25, 0.2556], ["Ga", 0.5, 0.5, 0.2556], ["Ga", 0.75, 0.75, 0.2556], ["As", 0.125, 0.375, 0.213], ["As", 0.375, 0.125, 0.213], ["As", 0.125, 0.875, 0.213], ["As", 0.375, 0.625, 0.213], ["As", 0.625, 0.375, 0.213], ["As", 0.875, 0.125, 0.213], ["As", 0.625, 0.875, 0.213], ["As", 0.875, 0.625, 0.213], ["Ga", 0.0, 0.25, 0.1704], ["Ga", 0.25, 0.0, 0.1704], ["Ga", 0.0, 0.75, 0.1704], ["Ga", 0.25, 0.5, 0.1704], ["Ga", 0.5, 0.25, 0.1704], ["Ga", 0.75, 0.0, 0.1704], ["Ga", 0.5, 0.75, 0.1704], ["Ga", 0.75, 0.5, 0.1704], ["As", 0.125, 0.125, 0.1278], ["As", 0.375, 0.375, 0.1278], ["As", 0.125, 0.625, 0.1278], ["As", 0.375, 0.875, 0.1278], ["As", 0.625, 0.125, 0.1278], ["As", 0.875, 0.375, 0.1278], ["As", 0.625, 0.625, 0.1278], ["As", 0.875, 0.875, 0.1278], ["Ga", 0.9992, 0.9994, 0.0837], ["Ga", 0.2511, 0.2533, 0.0832], ["Ga", 0.0038, 0.4958, 0.0841], ["Ga", 0.246, 0.7549, 0.0846], ["Ga", 0.4958, 0.0012, 0.0862], ["Ga", 0.7524, 0.2489, 0.0855], ["Ga", 0.4948, 0.4971, 0.084], ["Ga", 0.7498, 0.7534, 0.087], ["As", 0.1244, 0.3719, 0.0377], ["As", 0.3756, 0.1219, 0.0421], ["As", 0.1279, 0.8803, 0.0387], ["As", 0.3624, 0.6244, 0.0425], ["As", 0.6163, 0.3586, 0.0423], ["As", 0.8804, 0.131, 0.0422], ["As", 0.6216, 0.8762, 0.0457], ["As", 0.8796, 0.6338, 0.0456], ["Ga", 0.0267, 0.2195, 0.9935], ["Ga", 0.2439, 0.0187, 0.9945], ["Ga", 0.0124, 0.7419, 0.9989], ["Ga", 0.2244, 0.5219, 0.9962], ["Ga", 0.5169, 0.2105, 0.9955], ["Ga", 0.7386, 0.0129, 0.0062], ["Ga", 0.5125, 0.7307, 0.0072], ["Ga", 0.7332, 0.5124, 0.0148], ["O", 0.9257, 0.5769, 0.6252], ["Ta", 0.4982, 0.4837, 0.6923], ["O", 0.0094, 0.9432, 0.8972], ["O", 0.4203, 0.4506, 0.5665], ["Ta", 0.1056, 0.0256, 0.8643], ["O", 0.7099, 0.7008, 0.4676], ["O", 0.7555, 0.7489, 0.6175], ["O", 0.1964, 0.6256, 0.8992], ["O", 0.9942, 0.1244, 0.5617], ["Ta", 0.0408, 0.6347, 0.9154], ["O", 0.4603, 0.0833, 0.8048], ["O", 0.3705, 0.3898, 0.4503], ["O", 0.7376, 0.612, 0.8258], ["O", 0.6994, 0.2704, 0.9261], ["O", 0.2032, 0.478, 0.7491], ["O", 0.3164, 0.7881, 0.5402], ["Ta", 0.2898, 0.4807, 0.8943], ["Ta", 0.0688, 0.4956, 0.6135], ["O", 0.8167, 0.8429, 0.861], ["O", 0.8938, 0.8685, 0.453], ["O", 0.4666, 0.0446, 0.5625], ["O", 0.0189, 0.0225, 0.4875], ["O", 0.831, 0.4828, 0.6877], ["Ta", 0.3602, 0.1944, 0.9027], ["Ta", 0.8586, 0.7218, 0.8265], ["O", 0.0665, 0.539, 0.5598], ["Ta", 0.1276, 0.139, 0.5201], ["O", 0.8417, 0.8006, 0.7767], ["O", 0.8385, 0.7161, 0.6935], ["O", 0.6663, 0.1495, 0.8535], ["O", 0.1017, 0.6167, 0.9759], ["O", 0.5766, 0.4143, 0.5066], ["O", 0.7691, 0.1755, 0.602], ["Ta", 0.7967, 0.8902, 0.5928], ["O", 0.4679, 0.5929, 0.4741], ["O", 0.6317, 0.1036, 0.9747], ["O", 0.0108, 0.4124, 0.8055], ["O", 0.0608, 0.6289, 0.7143], ["O", 0.3055, 0.6781, 0.715], ["O", 0.6094, 0.5891, 0.6712], ["O", 0.5962, 0.2276, 0.7639], ["Ta", 0.3949, 0.9469, 0.5243], ["Ta", 0.6522, 0.629, 0.9331], ["O", 0.8182, 0.4051, 0.5373], ["Ta", 0.948, 0.7346, 0.7356], ["O", 0.4335, 0.2512, 0.8566], ["O", 0.2136, 0.1851, 0.5677], ["O", 0.2481, 0.0717, 0.888], ["O", 0.3026, 0.7994, 0.4635], ["Al", 0.1105, 0.4634, 0.5175], ["O", 0.545, 0.3292, 0.6933], ["O", 0.6009, 0.39, 0.8253], ["Ta", 0.2014, 0.5631, 0.6925], ["Ta", 0.4709, 0.9017, 0.9223], ["O", 0.4399, 0.0054, 0.4757], ["O", 0.8538, 0.2903, 0.4611], ["Ta", 0.8892, 0.1522, 0.732], ["O", 0.7788, 0.4982, 0.9618], ["O", 0.2458, 0.3181, 0.8984], ["O", 0.8368, 0.9242, 0.9748], ["O", 0.4948, 0.0735, 0.9047], ["Ta", 0.9228, 0.158, 0.6114], ["O", 0.2576, 0.0069, 0.752], ["O", 0.6577, 0.9314, 0.9172], ["O", 0.7733, 0.7295, 0.9305], ["O", 0.6635, 0.9798, 0.5879], ["O", 0.6017, 0.1233, 0.6534], ["Ta", 0.6732, 0.4315, 0.5591], ["Ta", 0.7758, 0.6051, 0.6511], ["O", 0.7111, 0.4868, 0.6103], ["O", 0.2081, 0.3918, 0.6047], ["O", 0.9285, 0.2891, 0.9556], ["O", 0.2382, 0.0082, 0.523], ["Ta", 0.8452, 0.8921, 0.9195], ["O", 0.186, 0.1914, 0.4698], ["O", 0.3047, 0.4883, 0.9506], ["Ta", 0.3854, 0.6747, 0.7674], ["O", 0.3515, 0.9512, 0.9591], ["O", 0.6141, 0.6069, 0.9921], ["O", 0.5345, 0.8289, 0.5187], ["O", 0.4478, 0.829, 0.7648], ["O", 0.3467, 0.4791, 0.6719], ["O", 0.975, 0.3067, 0.7324], ["O", 0.2131, 0.4815, 0.839], ["Ta", 0.221, 0.7135, 0.5025], ["O", 0.3478, 0.2918, 0.5213], ["O", 0.4311, 0.22, 0.6134], ["O", 0.0834, 0.4315, 0.6746], ["Ta", 0.9338, 0.2822, 0.8243], ["Ta", 0.5818, 0.1359, 0.5979], ["Al", 0.9597, 0.8806, 0.5023], ["Ta", 0.829, 0.3802, 0.9244], ["O", 0.4716, 0.5384, 0.7435], ["O", 0.399, 0.8545, 0.8794], ["O", 0.9828, 0.6821, 0.8648], ["O", 0.6374, 0.6032, 0.5461], ["O", 0.8485, 0.3359, 0.8665], ["O", 0.8595, 0.8686, 0.5418], ["O", 0.9805, 0.7746, 0.9438], ["O", 0.2492, 0.537, 0.5097], ["O", 0.8364, 0.2156, 0.7863], ["Ta", 0.6699, 0.1095, 0.9112], ["O", 0.1207, 0.9417, 0.8174], ["O", 0.948, 0.1657, 0.6724], ["O", 0.9987, 0.4907, 0.4803], ["O", 0.9889, 0.6433, 0.7878], ["O", 0.7486, 0.0634, 0.7265], ["O", 0.7714, 0.2672, 0.6994], ["Ta", 0.586, 0.5497, 0.8478], ["O", 0.0575, 0.3152, 0.5204], ["O", 0.5161, 0.7558, 0.952], ["O", 0.1385, 0.1222, 0.9726], ["O", 0.0522, 0.8576, 0.7335], ["Ta", 0.1323, 0.5367, 0.7945], ["Al", 0.9166, 0.3635, 0.4989], ["Ta", 0.564, 0.2281, 0.8192], ["O", 0.166, 0.6116, 0.6386], ["O", 0.0368, 0.1673, 0.847], ["Ta", 0.5854, 0.6846, 0.5019], ["O", 0.1487, 0.6444, 0.445], ["O", 0.4437, 0.4921, 0.8789], ["O", 0.9028, 0.9819, 0.6213], ["O", 0.4957, 0.0587, 0.7197], ["Ta", 0.3257, 0.3018, 0.5811], ["O", 0.6397, 0.1331, 0.4507], ["O", 0.0111, 0.0739, 0.7566], ["Ta", 0.4152, 0.4377, 0.5095], ["Ta", 0.9327, 0.3544, 0.6813], ["O", 0.9688, 0.4895, 0.9135], ["O", 0.6881, 0.4963, 0.8971], ["Ta", 0.6286, 0.1797, 0.708], ["O", 0.0759, 0.7815, 0.511], ["Al", 0.1142, 0.9648, 0.7644], ["O", 0.6082, 0.2783, 0.5692], ["O", 0.4831, 0.6271, 0.8116], ["O", 0.2403, 0.6757, 0.7935], ["Ta", 0.4166, 0.9939, 0.7614], ["O", 0.4252, 0.246, 0.9512], ["O", 0.5785, 0.6804, 0.885], ["O", 0.8279, 0.0638, 0.9092], ["O", 0.962, 0.3312, 0.6199]]}, "structure_after_r2scan": {"lattice_angstrom": [[11.336, 0.0, 0.0], [0.0, 11.336, 0.0], [0.0, 0.0, 33.268]], "sites_fractional": [["Ga", 0.9803, 0.9929, 0.4289], ["Ga", 0.2657, 0.2606, 0.4273], ["Ga", 0.0322, 0.5326, 0.4279], ["Ga", 0.2396, 0.7454, 0.4151], ["Ga", 0.5274, 0.0367, 0.4285], ["Ga", 0.7383, 0.2313, 0.4271], ["Ga", 0.4674, 0.4879, 0.4208], ["Ga", 0.7789, 0.7722, 0.4225], ["As", 0.1266, 0.3778, 0.3863], ["As", 0.3815, 0.1304, 0.3843], ["As", 0.1219, 0.8906, 0.383], ["As", 0.3748, 0.6282, 0.3773], ["As", 0.627, 0.3803, 0.3869], ["As", 0.8735, 0.123, 0.3829], ["As", 0.6269, 0.8818, 0.3862], ["As", 0.8845, 0.6262, 0.384], ["Ga", 0.0018, 0.2509, 0.3424], ["Ga", 0.2553, 0.0073, 0.341], ["Ga", 0.0032, 0.7545, 0.3406], ["Ga", 0.2458, 0.4955, 0.3395], ["Ga", 0.5038, 0.2556, 0.3416], ["Ga", 0.7508, 0.9988, 0.3405], ["Ga", 0.5088, 0.7568, 0.3404], ["Ga", 0.7513, 0.5016, 0.3421], ["As", 0.125, 0.125, 0.2982], ["As", 0.375, 0.375, 0.2982], ["As", 0.125, 0.625, 0.2982], ["As", 0.375, 0.875, 0.2982], ["As", 0.625, 0.125, 0.2982], ["As", 0.875, 0.375, 0.2982], ["As", 0.625, 0.625, 0.2982], ["As", 0.875, 0.875, 0.2982], ["Ga", 0.0, 0.0, 0.2556], ["Ga", 0.25, 0.25, 0.2556], ["Ga", 0.0, 0.5, 0.2556], ["Ga", 0.25, 0.75, 0.2556], ["Ga", 0.5, 0.0, 0.2556], ["Ga", 0.75, 0.25, 0.2556], ["Ga", 0.5, 0.5, 0.2556], ["Ga", 0.75, 0.75, 0.2556], ["As", 0.125, 0.375, 0.213], ["As", 0.375, 0.125, 0.213], ["As", 0.125, 0.875, 0.213], ["As", 0.375, 0.625, 0.213], ["As", 0.625, 0.375, 0.213], ["As", 0.875, 0.125, 0.213], ["As", 0.625, 0.875, 0.213], ["As", 0.875, 0.625, 0.213], ["Ga", 0.0, 0.25, 0.1704], ["Ga", 0.25, 0.0, 0.1704], ["Ga", 0.0, 0.75, 0.1704], ["Ga", 0.25, 0.5, 0.1704], ["Ga", 0.5, 0.25, 0.1704], ["Ga", 0.75, 0.0, 0.1704], ["Ga", 0.5, 0.75, 0.1704], ["Ga", 0.75, 0.5, 0.1704], ["As", 0.125, 0.125, 0.1278], ["As", 0.375, 0.375, 0.1278], ["As", 0.125, 0.625, 0.1278], ["As", 0.375, 0.875, 0.1278], ["As", 0.625, 0.125, 0.1278], ["As", 0.875, 0.375, 0.1278], ["As", 0.625, 0.625, 0.1278], ["As", 0.875, 0.875, 0.1278], ["Ga", 0.999, 0.9988, 0.0839], ["Ga", 0.2499, 0.2534, 0.0832], ["Ga", 0.0036, 0.4954, 0.0842], ["Ga", 0.2463, 0.7533, 0.0847], ["Ga", 0.4959, 0.0011, 0.0863], ["Ga", 0.7519, 0.248, 0.0853], ["Ga", 0.4951, 0.4958, 0.0839], ["Ga", 0.7499, 0.7525, 0.0868], ["As", 0.1205, 0.369, 0.0375], ["As", 0.3733, 0.1202, 0.0424], ["As", 0.1255, 0.8771, 0.0391], ["As", 0.3602, 0.6203, 0.0422], ["As", 0.6122, 0.3531, 0.042], ["As", 0.8776, 0.1275, 0.0419], ["As", 0.62, 0.8742, 0.0454], ["As", 0.8779, 0.6303, 0.045], ["Ga", 0.0229, 0.2148, 0.9935], ["Ga", 0.2409, 0.0147, 0.9958], ["Ga", 0.0093, 0.7395, 0.9991], ["Ga", 0.2214, 0.518, 0.9961], ["Ga", 0.5123, 0.2048, 0.9941], ["Ga", 0.7354, 0.0095, 0.0052], ["Ga", 0.5115, 0.7269, 0.0078], ["Ga", 0.7324, 0.5054, 0.0154], ["O", 0.9289, 0.5498, 0.6225], ["Ta", 0.5037, 0.4696, 0.6913], ["O", 0.0004, 0.9307, 0.8938], ["O", 0.4113, 0.4325, 0.5647], ["Ta", 0.1045, 0.0059, 0.8616], ["O", 0.7085, 0.6912, 0.4642], ["O", 0.7659, 0.7259, 0.617], ["O", 0.1892, 0.6157, 0.8981], ["O", 0.9953, 0.1073, 0.5584], ["Ta", 0.0362, 0.6276, 0.9165], ["O", 0.4493, 0.0683, 0.8015], ["O", 0.3708, 0.3785, 0.4482], ["O", 0.7266, 0.6013, 0.8254], ["O", 0.6955, 0.2592, 0.9238], ["O", 0.2278, 0.4472, 0.7504], ["O", 0.307, 0.7763, 0.5403], ["Ta", 0.2802, 0.4687, 0.8934], ["Ta", 0.0747, 0.4707, 0.6139], ["O", 0.8005, 0.8336, 0.8593], ["O", 0.8902, 0.8629, 0.4501], ["O", 0.4675, 0.0265, 0.5579], ["O", 0.0146, 0.0125, 0.4855], ["O", 0.8316, 0.452, 0.6844], ["Ta", 0.35, 0.1824, 0.902], ["Ta", 0.8495, 0.7096, 0.8273], ["O", 0.0796, 0.5183, 0.5606], ["Ta", 0.1287, 0.1237, 0.5156], ["O", 0.8483, 0.7831, 0.7756], ["O", 0.8525, 0.6798, 0.6938], ["O", 0.6549, 0.1372, 0.8517], ["O", 0.099, 0.6145, 0.9761], ["O", 0.5734, 0.3947, 0.5057], ["O", 0.7691, 0.1496, 0.5953], ["Ta", 0.7926, 0.8682, 0.5905], ["O", 0.4704, 0.5772, 0.4733], ["O", 0.6265, 0.0975, 0.9733], ["O", 0.0164, 0.3838, 0.7998], ["O", 0.0675, 0.578, 0.7279], ["O", 0.3005, 0.657, 0.7138], ["O", 0.6138, 0.5716, 0.6682], ["O", 0.5933, 0.2087, 0.7629], ["Ta", 0.394, 0.9281, 0.5203], ["Ta", 0.6481, 0.6173, 0.9341], ["O", 0.8203, 0.3829, 0.5351], ["Ta", 0.9525, 0.702, 0.7382], ["O", 0.4193, 0.2341, 0.8544], ["O", 0.2107, 0.1661, 0.5653], ["O", 0.2406, 0.057, 0.8884], ["O", 0.3008, 0.791, 0.465], ["Al", 0.1121, 0.4502, 0.5157], ["O", 0.5494, 0.3154, 0.6934], ["O", 0.591, 0.375, 0.825], ["Ta", 0.2065, 0.5311, 0.6949], ["Ta", 0.4632, 0.8912, 0.923], ["O", 0.445, 0.9879, 0.4727], ["O", 0.8567, 0.2842, 0.457], ["Ta", 0.8832, 0.1238, 0.7314], ["O", 0.7684, 0.4849, 0.9615], ["O", 0.2362, 0.306, 0.8978], ["O", 0.83, 0.9225, 0.9722], ["O", 0.4862, 0.0617, 0.9035], ["Ta", 0.9218, 0.1335, 0.6076], ["O", 0.2519, 0.9873, 0.7479], ["O", 0.6488, 0.9211, 0.9173], ["O", 0.7677, 0.7193, 0.9299], ["O", 0.6556, 0.9541, 0.5908], ["O", 0.6047, 0.113, 0.651], ["Ta", 0.6758, 0.4123, 0.5563], ["Ta", 0.782, 0.579, 0.6491], ["O", 0.7137, 0.4659, 0.6079], ["O", 0.2113, 0.365, 0.6067], ["O", 0.9223, 0.2799, 0.9548], ["O", 0.2383, 0.9956, 0.5181], ["Ta", 0.8392, 0.8813, 0.9179], ["O", 0.1838, 0.1769, 0.4653], ["O", 0.2957, 0.4776, 0.9497], ["Ta", 0.3831, 0.6582, 0.7669], ["O", 0.3494, 0.9436, 0.9612], ["O", 0.6136, 0.6026, 0.9935], ["O", 0.5291, 0.8071, 0.5181], ["O", 0.4433, 0.813, 0.7637], ["O", 0.3497, 0.4572, 0.6724], ["O", 0.981, 0.2702, 0.73], ["O", 0.2025, 0.4707, 0.8381], ["Ta", 0.2133, 0.7026, 0.5022], ["O", 0.3431, 0.2748, 0.5186], ["O", 0.4281, 0.1932, 0.6108], ["O", 0.0837, 0.4049, 0.675], ["Ta", 0.9341, 0.2637, 0.8228], ["Ta", 0.581, 0.1156, 0.5953], ["Al", 0.9522, 0.8707, 0.4999], ["Ta", 0.8239, 0.37, 0.923], ["O", 0.4812, 0.5319, 0.7416], ["O", 0.386, 0.8396, 0.8818], ["O", 0.9685, 0.6791, 0.8678], ["O", 0.6454, 0.5833, 0.543], ["O", 0.8542, 0.3253, 0.8655], ["O", 0.8476, 0.8551, 0.5381], ["O", 0.9752, 0.7708, 0.9443], ["O", 0.2487, 0.5252, 0.5066], ["O", 0.8393, 0.1884, 0.7854], ["Ta", 0.6608, 0.0981, 0.9101], ["O", 0.1224, 0.9208, 0.8149], ["O", 0.9386, 0.1397, 0.6693], ["O", 0.9979, 0.4831, 0.4802], ["O", 0.9809, 0.6192, 0.7927], ["O", 0.7389, 0.0405, 0.725], ["O", 0.7715, 0.245, 0.7005], ["Ta", 0.579, 0.5339, 0.8487], ["O", 0.0606, 0.3018, 0.5169], ["O", 0.5143, 0.7464, 0.9524], ["O", 0.1373, 0.1193, 0.9733], ["O", 0.0651, 0.8158, 0.7326], ["Ta", 0.1313, 0.5153, 0.7901], ["Al", 0.9196, 0.3507, 0.496], ["Ta", 0.5519, 0.2136, 0.8179], ["O", 0.162, 0.5881, 0.6426], ["O", 0.0373, 0.1476, 0.8437], ["Ta", 0.5892, 0.6682, 0.4999], ["O", 0.1447, 0.6413, 0.4441], ["O", 0.4353, 0.4744, 0.8787], ["O", 0.9024, 0.9596, 0.6173], ["O", 0.4891, 0.0453, 0.7164], ["Ta", 0.3244, 0.2785, 0.5789], ["O", 0.6371, 0.1305, 0.4494], ["O", 0.9999, 0.0295, 0.751], ["Ta", 0.4117, 0.4212, 0.5078], ["Ta", 0.9344, 0.3224, 0.6795], ["O", 0.9636, 0.4833, 0.9151], ["O", 0.6858, 0.4847, 0.8961], ["Ta", 0.6246, 0.1614, 0.7069], ["O", 0.0674, 0.7718, 0.5099], ["Al", 0.1138, 0.934, 0.7617], ["O", 0.605, 0.2621, 0.5686], ["O", 0.4741, 0.6092, 0.8119], ["O", 0.2353, 0.6585, 0.7911], ["Ta", 0.4104, 0.9776, 0.7581], ["O", 0.4197, 0.2372, 0.9496], ["O", 0.5678, 0.663, 0.8862], ["O", 0.8181, 0.0513, 0.9055], ["O", 0.9663, 0.3062, 0.6188]]}, "definitions": "The barrier for holes is the channel's valence edge less the insulator's, and that for electrons is the insulator's conduction edge less the channel's. By our own rule, the glass's valence edge passes over one filled level for every 20 anions, which in oxides usually puts it 0.2 to 0.7 eV under the highest, and with nitrogen can put it further. Its conduction edge passes over up to as many empty levels that are spread over fewer than ten atoms.", "run_times": ["r²SCAN and HSE06 on the channel's crystal in our DFT code (8 atoms): 46 s on 16 vCPUs (Intel Xeon).", "melt, quench and vibrations of the glass with PET-MAD, 6 runs (102 atoms): 797 to 1,451 s each on 4 vCPUs (AMD EPYC, Intel Xeon).", "r²SCAN relaxation of the glass in our DFT code, 6 runs (102 atoms): 92 to 294 s each on 16 vCPUs (AMD EPYC).", "levels of the glass in our DFT code, once with HSE06 and twice with dielectric-dependent PBE0, 6 runs (102 atoms): 207 to 438 s each on 16 vCPUs (AMD EPYC, Intel Xeon).", "melt and quench of the insulator on the channel with PET-MAD, 10 runs (229 atoms): 661 to 1,435 s each on 16 vCPUs (AMD EPYC, Intel Xeon).", "r²SCAN relaxation of the stack in our DFT code, 10 runs (229 atoms): 190 to 694 s each on 16 vCPUs (AMD EPYC, Intel Xeon)."]}